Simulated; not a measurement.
{"subject": "A step of wet etching: the Al–O bond of Al(OH)F(H₂O)–OAl(OH)₂(H₂O), attacked in water by H₃PO₄, with 3 further water molecules", "context": "The cluster is a free molecule that stands for one site of Al₂O₃, with no lattice to hold it. A metal starts with at most four neighbours here, fewer than it has in many solids, and so may react far more easily than its film. Its levels include its uptake of water, which is taken to be fast, so they aren't like for like with a nonmetal's. It can take up only the case's own few waters, which it shares with any second metal, so it may still have too few. The etchant is met in hot phosphoric acid. Clusters and etchants are crossed systematically, so this needn't be a workable etch, and one step's rate isn't a film's etch rate.", "cluster_smiles": "[OH][Al]([OH])(<-[OH2])[O:2][Al:1]([OH])(<-[OH2])[F]", "etchant_smiles": "[OH:3]P(O)(O)=O", "numbered_atoms": "1 is the centre, 2 leaves it, and 3 or an atom like it attacks. Protons on N, O, S and halogens are free to move, so the names are of the starting forms.", "total_charge": 0, "method": {"search": "A learned potential (OrbMol-v2), with a correction for the solvent that we fitted to DFT, searched at random for the complexes, intermediates and saddles, with protons passing directly or by way of the other molecules. It kept only paths on which the named etchant breaks the named bond, though a water may bind the centre too, and which leave the cluster's other bonds whole. So an attack by another of the molecules, on another bond or on a capping group may be faster. It also left out structures with a further bridge to a metal, which can be much lower. Most of that search ran on a quicker network that we taught to copy the potential, which then refined the lowest. A second search tried more of the waters on each metal, and other ways of sharing them and their protons, at the minima and saddles of the likelier paths, and a third did so again at those that then seemed to decide the barrier. DFT converged those that seemed clearly lower, and ωB97M-V chose among them. B3LYP-D4 binds each of a metal's ligands about 10 kJ/mol more weakly than ωB97M-V. That, and its liking for H₃O⁺, were then allowed for in choosing those forms, the paths and the side wells. All structures are closed shells, so no path by way of radicals, or of the solid's own electrons and holes, was searched.", "structures_and_vibrations": "B3LYP-D4 in PySCF, in a C-PCM continuum of water with SMD's radii (but at least 2 Å for metals), then converged the lowest candidates, followed each saddle downhill to both its ends by relaxations in short steps, and gave the vibrations, by differences of its forces. Its basis is def2-SVP on H to F, and def2-TZVP on heavier atoms without the main groups' f functions, with diffuse functions on N, chalcogens and halogens. Every structure, vibration and energy here is from DFT or beyond. ", "energies": "Final energies are single points by PySCF, in the def2-TZVPD basis with density fitting, in SMD's continuum of water at 25 °C, with SMD18's radii for Br and I and at least 2 Å for each metal. Elements past Kr have def2's scalar-relativistic core potentials, and there is no other relativity, no spin–orbit coupling and no counterpoise correction. The second continuum is C-PCM, with 1.2 times the van der Waals radii (1.32 Å for H, and at least 2.4 Å for metals) and no surface tensions. The values in a vacuum are on the same structures. There most ions with two or more negative charges don't bind their last electrons, which only the basis holds in. CCSD(T) is a composite estimate of its basis limit in a vacuum, with ωB97M-V's solvation energy added: Hartree–Fock in quadruple zeta, MP2's correlation extrapolated from triple and quadruple zeta (both by PySCF), and Psi4's DLPNO-CCSD(T) less its local MP2 in triple zeta, with its normal cut-offs, but for a tight one on pairs and looser ones on triples. The bases are jun-cc-pV(n+d)Z for H, B to F and Al to Cl, cc-pwCVnZ for the d block, and aug-cc-pwCVnZ less its highest diffuse shell for the heavier p block, with core potentials from Cu on. The d block's outer cores and the heavier p block's d shells are correlated, and other cores are frozen. On 14 small reactions of ours, the local approximation was 0.014 eV (0.6% of their mean size) from canonical CCSD(T) on average, and at most 0.04 eV (3%), and bound every complex a little too weakly.", "charges_and_bond_orders": "Charges, Wiberg's bond orders (both in intrinsic atomic orbitals) and frontier levels are ωB97M-V's in SMD. Atoms are numbered by their lines in that point's own structure, and angles are in degrees.", "free_energies": "A free energy adds to each method's energy the zero-point and thermal terms of a rigid rotor and harmonic oscillator, with Grimme's free-rotor entropy for soft modes, at 1 mol/L. Each state is the lowest arrangement that was found for it, with no symmetry number or entropy of conformers, so values are for one bond. Changes of conformer and of hydrogen bonds, the moves of protons away from an intermediate's centre or within the reactants' and products' complexes, and a metal's uptake of water are all taken to be fast.", "barriers_and_rates": "The barrier is the largest rise in free energy along the path, from the separate reactants, their complex, or any intermediate that is reached before that rise's top. B3LYP-D4, with estimated thermal terms, judges which minima off the path are so reached. But where such a minimum seemed deep enough to raise the barrier, and its way in lay within about 30 kJ/mol of that top, ωB97M-V at 25 °C settles it for all methods. Every method's barrier is along the path that is lowest by ωB97M-V, which needn't be its own lowest. Rates are Eyring's, with no tunnelling or recrossing. The continuum is that of pure water at 25 °C at every temperature, which is a rough stand-in for a hot or concentrated bath, and its own entropy is counted in the energy. Bringing molecules together costs a gas's entropy here, so a barrier from the separate reactants probably grows too fast with temperature, by roughly 15 kJ/mol in 100 K, and these rates give no reliable activation energy."}, "known_errors": "These calculations missed their check against measurements, in every method. On 31 measured rates of molecules in water, ωB97M-V's barriers are 13 kJ/mol (17%) off on average, which is over a hundredfold in rate. It orders 49 of 53 clearly different pairs of molecules' rates rightly, but its differences are about as far off as the measured ones are large. Against 19 etch rates of Si, Ge and their compounds, each taken as one site's barrier, it's 27 kJ/mol (30%) off, and orders only 16 of 21 clear pairs rightly, so it doesn't predict selectivities. Its 22 activation energies are 30 kJ/mol (51%) too low on average. No molecule tested an oxidation, fluoride's attack on Si, or any bond of Si or Ge but Si–O, and nothing tested HfO₂, ZrO₂, a low-k film or any III–V compound but AlN. For metals, ωB97M-V's barriers are 15 kJ/mol (29%) too low on average for eight exchanges on dissolved Al and Ga. Against nine etch rates of metals' oxides they are 44 (54%) too low, and order only 8 of 14 clear pairs rightly. In our own tests, three new searches in place of the one, with an earlier and less thorough way of following them up, moved 102 barriers by 4 kJ/mol (6%) on average, 13 of them by over 10, and by at most 26. Converging and vibrating the structures again in a triple-zeta basis on every atom moved 21 smaller cases' barriers by 1.2 kJ/mol (1.4%) on average, and by at most 4. The forces leave out the grid's response. Adding it, on a finer grid, moved 34 structures' free energies by 0.3 kJ/mol on average (0.4% of a typical barrier), and by at most 3.", "separate_reactants": {"about": "The zero of every level is the cluster alone at 1 mol/L, and the etchant together with its waters at 1 mol/L, each in the continuum. The cluster's form has OH(Al) and OH(Al)(Al) in place of the named form's O(Al)(Al) and OH₂(Al), since none was found that is clearly lower by ωB97M-V. Its metal has taken up no more water there, so the other levels include any that it then binds.", "cluster": {"centre": "Al6", "centre's_charge": 1.63, "centre's_neighbours": [{"atoms": "Al6–O5", "group": "OH(Al), which leaves", "length_ang": 1.831, "bond_order": 0.42, "charge": -0.9, "hydrogen_bonds_accepted": 0}, {"atoms": "Al6–O7", "group": "OH", "length_ang": 1.731, "bond_order": 0.67, "charge": -0.99, "hydrogen_bonds_accepted": 0, "angle_from_the_leaving_atom": 112}, {"atoms": "Al6–O8", "group": "OH", "length_ang": 1.767, "bond_order": 0.54, "charge": -0.9, "hydrogen_bonds_accepted": 1, "angle_from_the_leaving_atom": 100}, {"atoms": "Al6–F9", "group": "F", "length_ang": 1.7, "bond_order": 0.56, "charge": -0.66, "hydrogen_bonds_accepted": 0, "angle_from_the_leaving_atom": 107}], "highest_filled_eV": -11.064, "lowest_empty_eV": 0.418}, "etchant_with_its_waters": {"molecules": "H₃PO₄ + 3 H₂O", "highest_filled_eV": -11.023, "imaginary_modes_counted_as_real_per_cm": ["14i"]}}, "mechanism": "binding first: the metal takes a new group, beside its waters or in place of one, and the bond breaks afterwards", "lowest_path_found": [{"point": "the reactants' complex", "molecules": "Al₂H₁₂O₈F⁺ + H₂PO₄⁻ + H₂O", "free_energy_at_25_C_kJ_per_mol": {"ωB97M-V": -57.4, "PBE0-D3(BJ)": -55.0, "r²SCAN-D4": -68.5, "LC-ωPBE-D3(BJ)": -56.7, "ωB97M-V in C-PCM": -74.1}, "energy_without_thermal_terms_by_ωB97M-V_kJ_per_mol": -148.9, "centre": "Al6", "centre's_charge": 1.51, "centre's_neighbours": [{"atoms": "Al6–O5", "group": "OH(Al), which leaves", "length_ang": 1.871, "bond_order": 0.39, "charge": -0.92, "hydrogen_bonds_accepted": 0}, {"atoms": "Al6–O7", "group": "OH₂", "length_ang": 1.959, "bond_order": 0.35, "charge": -0.72, "hydrogen_bonds_accepted": 0, "angle_from_the_leaving_atom": 88}, {"atoms": "Al6–O8", "group": "OH₂", "length_ang": 1.923, "bond_order": 0.37, "charge": -0.72, "hydrogen_bonds_accepted": 0, "angle_from_the_leaving_atom": 90}, {"atoms": "Al6–F9", "group": "F", "length_ang": 1.749, "bond_order": 0.49, "charge": -0.69, "hydrogen_bonds_accepted": 0, "angle_from_the_leaving_atom": 175}, {"atoms": "Al6–O16", "group": "OH₂", "length_ang": 1.966, "bond_order": 0.35, "charge": -0.71, "hydrogen_bonds_accepted": 0, "angle_from_the_leaving_atom": 87}, {"atoms": "Al6–O17", "group": "OH₂", "length_ang": 1.942, "bond_order": 0.36, "charge": -0.72, "hydrogen_bonds_accepted": 0, "angle_from_the_leaving_atom": 92}]}, {"point": "saddle 1", "what": "Between the two ends of its descents, Al6–O14 forms.", "unstable_mode_per_cm": "122i", "that_mode_mostly_changes": ["Al6–O14"], "free_energy_at_25_C_kJ_per_mol": {"ωB97M-V": -23.3, "PBE0-D3(BJ)": -13.7, "r²SCAN-D4": -28.9, "LC-ωPBE-D3(BJ)": -19.6, "ωB97M-V in C-PCM": -33.9}, "energy_without_thermal_terms_by_ωB97M-V_kJ_per_mol": -119.1, "centre": "Al6", "centre's_charge": 1.55, "centre's_neighbours": [{"atoms": "Al6–O5", "group": "OH(Al), which leaves", "length_ang": 1.812, "bond_order": 0.45, "charge": -0.89, "hydrogen_bonds_accepted": 0}, {"atoms": "Al6–O7", "group": "OH", "length_ang": 1.793, "bond_order": 0.53, "charge": -0.93, "hydrogen_bonds_accepted": 1, "angle_from_the_leaving_atom": 99}, {"atoms": "Al6–O8", "group": "OH", "length_ang": 1.781, "bond_order": 0.52, "charge": -0.89, "hydrogen_bonds_accepted": 2, "angle_from_the_leaving_atom": 108}, {"atoms": "Al6–F9", "group": "F", "length_ang": 1.701, "bond_order": 0.57, "charge": -0.65, "hydrogen_bonds_accepted": 0, "angle_from_the_leaving_atom": 119}, {"atoms": "Al6–O14", "group": "O(P)", "length_ang": 2.531, "bond_order": 0.18, "charge": -1.03, "hydrogen_bonds_accepted": 0, "angle_from_the_leaving_atom": 73}]}, {"point": "intermediate 1", "what": "an intermediate with the bond whole, and a new group other than water on the metal", "molecules": "Al₂H₁₂PO₁₁F + 2 H₂O", "free_energy_at_25_C_kJ_per_mol": {"ωB97M-V": -84.8, "PBE0-D3(BJ)": -78.8, "r²SCAN-D4": -91.3, "LC-ωPBE-D3(BJ)": -83.7, "ωB97M-V in C-PCM": -104.2}, "energy_without_thermal_terms_by_ωB97M-V_kJ_per_mol": -175.2, "centre": "Al6", "centre's_charge": 1.49, "centre's_neighbours": [{"atoms": "Al6–O5", "group": "OH(Al), which leaves", "length_ang": 1.916, "bond_order": 0.37, "charge": -0.89, "hydrogen_bonds_accepted": 0}, {"atoms": "Al6–O7", "group": "OH₂", "length_ang": 1.933, "bond_order": 0.36, "charge": -0.72, "hydrogen_bonds_accepted": 0, "angle_from_the_leaving_atom": 179}, {"atoms": "Al6–O8", "group": "OH₂", "length_ang": 1.988, "bond_order": 0.33, "charge": -0.7, "hydrogen_bonds_accepted": 0, "angle_from_the_leaving_atom": 89}, {"atoms": "Al6–F9", "group": "F", "length_ang": 1.756, "bond_order": 0.48, "charge": -0.69, "hydrogen_bonds_accepted": 0, "angle_from_the_leaving_atom": 92}, {"atoms": "Al6–O14", "group": "O(P)", "length_ang": 1.825, "bond_order": 0.44, "charge": -1.01, "hydrogen_bonds_accepted": 0, "angle_from_the_leaving_atom": 91}, {"atoms": "Al6–O15", "group": "OH₂", "length_ang": 1.957, "bond_order": 0.34, "charge": -0.72, "hydrogen_bonds_accepted": 0, "angle_from_the_leaving_atom": 90}]}, {"point": "saddle 2", "what": "Between the two ends of its descents, Al6–O5 breaks.", "unstable_mode_per_cm": "48i", "that_mode_mostly_changes": ["O5–Al6"], "free_energy_at_25_C_kJ_per_mol": {"ωB97M-V": -23.7, "PBE0-D3(BJ)": -23.9, "r²SCAN-D4": -34.6, "LC-ωPBE-D3(BJ)": -23.2, "ωB97M-V in C-PCM": -32.8}, "energy_without_thermal_terms_by_ωB97M-V_kJ_per_mol": -115.6, "centre": "Al6", "centre's_charge": 1.54, "centre's_neighbours": [{"atoms": "Al6–O5", "group": "OH(Al), which leaves", "length_ang": 3.005, "bond_order": 0.07, "charge": -0.89, "hydrogen_bonds_accepted": 1}, {"atoms": "Al6–O7", "group": "OH₂", "length_ang": 1.887, "bond_order": 0.4, "charge": -0.72, "hydrogen_bonds_accepted": 0, "angle_from_the_leaving_atom": 73}, {"atoms": "Al6–O8", "group": "OH₂", "length_ang": 1.912, "bond_order": 0.39, "charge": -0.72, "hydrogen_bonds_accepted": 0, "angle_from_the_leaving_atom": 79}, {"atoms": "Al6–F9", "group": "F", "length_ang": 1.714, "bond_order": 0.54, "charge": -0.67, "hydrogen_bonds_accepted": 0, "angle_from_the_leaving_atom": 173}, {"atoms": "Al6–O14", "group": "O(P)", "length_ang": 1.783, "bond_order": 0.5, "charge": -1.02, "hydrogen_bonds_accepted": 0, "angle_from_the_leaving_atom": 78}, {"atoms": "Al6–O17", "group": "OH₂", "length_ang": 1.915, "bond_order": 0.38, "charge": -0.72, "hydrogen_bonds_accepted": 0, "angle_from_the_leaving_atom": 85}]}, {"point": "the products' complex", "molecules": "AlH₁₀PO₈F⁺ + AlH₄O₄⁻ + H₂O", "free_energy_at_25_C_kJ_per_mol": {"ωB97M-V": -72.1, "PBE0-D3(BJ)": -67.4, "r²SCAN-D4": -81.9, "LC-ωPBE-D3(BJ)": -70.5, "ωB97M-V in C-PCM": -87.4}, "energy_without_thermal_terms_by_ωB97M-V_kJ_per_mol": -162.6, "centre": "Al6", "centre's_charge": 1.5, "centre's_neighbours": [{"atoms": "Al6–O5", "group": "OH(Al), which leaves", "length_ang": 5.02, "bond_order": 0, "charge": -0.92, "hydrogen_bonds_accepted": 1}, {"atoms": "Al6–O8", "group": "OH₂", "length_ang": 1.921, "bond_order": 0.37, "charge": -0.73, "hydrogen_bonds_accepted": 0}, {"atoms": "Al6–F9", "group": "F", "length_ang": 1.746, "bond_order": 0.49, "charge": -0.69, "hydrogen_bonds_accepted": 0}, {"atoms": "Al6–O14", "group": "O(P)", "length_ang": 1.823, "bond_order": 0.45, "charge": -1.01, "hydrogen_bonds_accepted": 0}, {"atoms": "Al6–O15", "group": "OH₂", "length_ang": 2.004, "bond_order": 0.32, "charge": -0.69, "hydrogen_bonds_accepted": 0}, {"atoms": "Al6–O16", "group": "OH₂", "length_ang": 1.951, "bond_order": 0.35, "charge": -0.72, "hydrogen_bonds_accepted": 0}, {"atoms": "Al6–O17", "group": "OH₂", "length_ang": 1.948, "bond_order": 0.35, "charge": -0.71, "hydrogen_bonds_accepted": 0}]}], "barrier": {"at_25_C_kJ_per_mol": {"ωB97M-V": 61.0, "PBE0-D3(BJ)": 54.9, "r²SCAN-D4": 56.7, "LC-ωPBE-D3(BJ)": 60.4, "ωB97M-V in C-PCM": 71.4}, "range_over_the_methods_kJ_per_mol": 16.5, "that_range_as_percent_of_ωB97M-V's_barrier": 27, "by_ωB97M-V_it_runs": "from intermediate 1 to saddle 2", "its_parts_by_ωB97M-V_kJ_per_mol": {"energy_in_a_vacuum": 134.1, "the_continuum": -74.4, "zero_point_energy": -1.1, "thermal_enthalpy": -3.2, "minus_T_times_entropy": 5.7}, "the_same_rise_by_the_structures'_B3LYP-D4_kJ_per_mol": 53.4}, "rates": [{"celsius": 25, "barrier_by_ωB97M-V_kJ_per_mol": 61.0, "log10_of_the_rate_per_second_with_1_mol_per_L_of_etchant": {"ωB97M-V": 2.1, "PBE0-D3(BJ)": 3.2, "r²SCAN-D4": 2.9, "LC-ωPBE-D3(BJ)": 2.2, "ωB97M-V in C-PCM": 0.3}}, {"celsius": 80, "barrier_by_ωB97M-V_kJ_per_mol": 62.1, "log10_of_the_rate_per_second_with_1_mol_per_L_of_etchant": {"ωB97M-V": 3.7, "PBE0-D3(BJ)": 4.6, "r²SCAN-D4": 4.3, "LC-ωPBE-D3(BJ)": 3.8, "ωB97M-V in C-PCM": 2.2}}, {"celsius": 160, "barrier_by_ωB97M-V_kJ_per_mol": 63.9, "log10_of_the_rate_per_second_with_1_mol_per_L_of_etchant": {"ωB97M-V": 5.3, "PBE0-D3(BJ)": 6.0, "r²SCAN-D4": 5.8, "LC-ωPBE-D3(BJ)": 5.3, "ωB97M-V in C-PCM": 4.0}}], "net_reaction": {"about": "That bond's reaction with the neutral reagent, between separate molecules in the continuum with no explicit water, each at 1 mol/L but for water, which is pure. The form of [OH][Al]([OH])(<-[OH2])[O][Al]([OH])(<-[OH2])[F] that is used has OH(Al) and OH(Al)(Al) in place of the named form's O(Al)(Al) and OH₂(Al), since none was found that is clearly lower by ωB97M-V. Against eight measured equilibria, ωB97M-V's net reactions are 28 kJ/mol (109%) too favourable for the four in which HF replaces a borate's OH, and 6 (47%) off on average for the rest.", "smiles": "O=P(O)(O)O + [OH][Al]([OH])(<-[OH2])[O][Al]([OH])(<-[OH2])[F] >> O=P(O)(O)[O][Al]([OH])(<-[OH2])[F] + [OH][Al]([OH])([OH])<-[OH2]", "free_energy_at_25_C_kJ_per_mol": {"ωB97M-V": 0.1, "PBE0-D3(BJ)": 4.1, "r²SCAN-D4": 4.8, "LC-ωPBE-D3(BJ)": 1.7, "CCSD(T)": -2.4, "ωB97M-V in C-PCM": 5.0}, "energy_without_thermal_terms_by_ωB97M-V_kJ_per_mol": 3.6}, "other_saddles_or_held_points": {"about": "These are the structures' own B3LYP-D4 energies, with no thermal terms, above the reactants' complex. None is on the paths above.", "list": [{"between": ["intermediate 1", "an intermediate with the bond whole, and a new group other than water on the metal"], "is_a_saddle": true, "energy_kJ_per_mol": 24.9, "changing_bonds_ang": ["Al–O 2.51"]}, {"between": ["intermediate 1", "an intermediate with the bond whole, and a new group other than water on the metal"], "is_a_saddle": true, "energy_kJ_per_mol": 37.4, "changing_bonds_ang": ["O–H 1.46", "O–H 1.30", "O–H 1.13", "O–H 1.06"]}, {"between": ["intermediate 1", "an intermediate with the bond whole, and a new group other than water on the metal"], "is_a_saddle": true, "energy_kJ_per_mol": 46.2, "changing_bonds_ang": ["O–H 1.18", "O–H 1.24"]}, {"between": ["the products' complex", "an intermediate with the bond whole, and a new group other than water on the metal"], "is_a_saddle": true, "energy_kJ_per_mol": 51.8, "changing_bonds_ang": ["O–Al 2.59"]}, {"between": ["the reactants' complex", "an intermediate with the bond whole, and a new group other than water on the metal"], "is_a_saddle": true, "energy_kJ_per_mol": 61.4, "changing_bonds_ang": ["Al–O 2.56"]}, {"between": ["an intermediate with the bond whole, and a new group other than water on the metal", "an intermediate with the bond whole, and a new group other than water on the metal"], "is_a_saddle": true, "energy_kJ_per_mol": 69.7, "changing_bonds_ang": ["O–H 1.21", "O–H 1.22"]}, {"between": ["an intermediate with the bond whole, and a new group other than water on the metal", "an intermediate with the bond whole, and a new group other than water on the metal"], "is_a_saddle": true, "energy_kJ_per_mol": 71.6, "changing_bonds_ang": ["O–H 1.46", "O–H 1.22", "O–H 1.20", "O–H 1.06"]}]}, "starts_in_the_search": 10109, "series": ["M(OH)F(H₂O)–OM(OH)₂(H₂O), in which what changes is the element M", "Al(OH)F(H₂O)–OAl(OH)₂(H₂O) with each etchant"], "structures_ang": {"the separate cluster": ["O 0.188 0.718 1.629", "Al 0.192 -1.062 1.179", "O -1.092 -1.933 1.940", "O 1.684 -1.847 1.555", "O -0.029 -0.816 -0.615", "Al -0.517 0.610 -1.654", "O 0.521 0.800 -3.027", "O -0.513 1.889 -0.435", "F -2.091 0.299 -2.218", "H -0.220 1.012 2.460", "H -2.003 -1.649 1.789", "H 2.509 -1.476 1.215", "H 0.140 -1.624 -1.130", "H 1.460 0.973 -2.879", "H -0.104 1.355 0.838", "H -0.126 2.751 -0.647"], "the reactants' complex": ["O 0.946 -2.990 0.894", "Al 0.541 -1.417 1.580", "O 1.972 -0.582 2.198", "O -0.871 -1.253 2.610", "O 0.122 -0.499 0.097", "Al 1.202 -0.045 -1.362", "O 2.603 0.450 -0.085", "O 0.485 1.740 -1.348", "F 2.323 0.340 -2.648", "O -3.266 2.735 1.333", "P -2.005 1.763 1.138", "O -1.734 1.221 2.606", "O -0.889 2.647 0.653", "O -2.345 0.591 0.245", "O -2.503 0.643 -2.409", "O 1.774 -1.925 -1.392", "O -0.192 -0.534 -2.622", "H 1.512 -3.599 1.387", "H 2.512 0.091 0.859", "H -0.859 -1.646 3.493", "H 2.695 -2.109 -1.633", "H 3.515 0.298 -0.376", "H -0.035 2.107 -0.554", "H -1.090 -0.064 -2.574", "H -4.060 2.291 1.679", "H -1.417 0.256 2.645", "H -0.819 -0.185 0.053", "H -2.515 0.720 -1.416", "H -2.471 1.554 -2.739", "H 1.553 -2.475 -0.577", "H 1.043 2.451 -1.697", "H 2.648 -1.091 2.667", "H -0.375 -1.483 -2.704"], "saddle 1": ["O -0.743 -3.253 -0.352", "Al 0.157 -1.673 0.456", "O 1.026 -0.093 1.191", "O -1.610 -1.020 0.995", "O -0.175 -0.807 -1.206", "Al 0.874 0.369 -2.102", "O 2.323 -0.664 -2.321", "O 1.488 1.558 -0.927", "F 0.432 0.819 -3.681", "O -2.111 1.534 0.811", "P -1.613 2.310 -0.391", "O -0.318 3.146 0.013", "O -2.694 3.435 -0.762", "O -1.328 1.529 -1.641", "O 0.363 -2.665 1.930", "O -0.425 1.297 2.931", "O 1.850 -2.217 -0.339", "H -0.499 -4.122 0.007", "H 1.297 0.585 0.519", "H -1.875 -1.298 1.885", "H -1.093 1.536 2.241", "H 2.407 -1.140 -3.158", "H 0.821 -2.234 2.662", "H 2.594 -2.304 0.277", "H 2.415 1.822 -1.017", "H -1.830 -0.038 0.912", "H -1.077 -0.444 -1.254", "H -3.122 3.847 0.008", "H -0.720 -3.333 -1.320", "H -0.009 2.134 3.188", "H 0.502 2.646 -0.311", "H 0.527 0.411 1.900", "H 2.167 -1.670 -1.144"], "intermediate 1": ["O 1.341 1.893 1.269", "Al 1.934 0.232 1.541", "O 0.808 -0.720 2.531", "O 3.536 0.108 2.203", "O 1.772 -0.460 -0.108", "Al 0.393 -0.212 -1.415", "O -0.975 0.052 -2.755", "O 0.760 1.741 -1.363", "F 1.533 -0.444 -2.730", "O -1.269 2.133 1.189", "P -1.819 0.678 0.868", "O -1.736 -0.148 2.219", "O -3.243 0.780 0.437", "O -0.855 0.016 -0.104", "O -0.015 -2.124 -1.349", "O 0.099 -2.998 1.134", "O -3.394 0.906 -2.248", "H 1.788 2.625 1.716", "H 1.036 -0.860 3.461", "H -1.907 0.394 -2.568", "H 4.227 0.692 1.864", "H -0.708 0.354 -3.636", "H 1.460 2.030 -1.971", "H 1.052 2.009 -0.449", "H 2.560 -0.883 -0.479", "H -4.053 0.270 -2.566", "H -0.771 -3.263 1.469", "H 0.558 -2.686 -1.894", "H 0.010 -2.502 -0.413", "H -3.436 0.857 -1.256", "H 0.357 -2.214 1.681", "H -0.779 -0.397 2.435", "H -0.264 2.139 1.290"], "saddle 2": ["O -2.834 0.518 1.867", "Al -1.788 1.516 0.850", "O -1.943 1.140 -0.899", "O -2.057 3.234 1.028", "O -0.128 0.954 1.135", "Al 0.701 -1.465 -0.445", "O 0.220 -2.055 1.282", "O -1.159 -1.358 -0.873", "F 1.018 -2.941 -1.256", "O 1.592 1.988 -0.411", "P 1.334 1.339 -1.826", "O 0.025 2.004 -2.421", "O 2.502 1.581 -2.718", "O 1.003 -0.145 -1.604", "O 4.259 -0.172 -1.334", "O -2.338 -2.026 1.498", "O 2.443 -1.161 0.291", "H -3.750 0.797 1.998", "H 0.938 1.627 0.299", "H 0.715 -1.766 2.065", "H -0.794 1.735 -1.888", "H -0.765 -2.095 1.525", "H -1.792 -1.776 -0.246", "H -1.498 -0.412 -0.999", "H -2.891 -2.647 1.994", "H -2.633 -1.089 1.721", "H 0.158 0.801 2.045", "H 4.619 -0.854 -1.924", "H 3.781 0.454 -1.927", "H -2.804 1.297 -1.312", "H 3.167 -0.811 -0.325", "H -2.146 3.595 1.920", "H 2.846 -1.809 0.890"], "the products' complex": ["O -4.569 0.487 1.165", "Al -2.949 -0.001 0.722", "O -1.890 -0.439 2.073", "O -2.171 1.428 -0.027", "O -2.931 -1.370 -0.418", "Al 1.528 0.634 0.719", "O 3.247 -1.953 -1.571", "O 0.620 -0.076 2.257", "F 2.597 1.607 1.698", "O -0.828 0.787 -2.201", "P 0.039 -0.485 -1.819", "O 1.203 -0.585 -2.755", "O -0.902 -1.740 -1.940", "O 0.429 -0.358 -0.344", "O 2.444 1.325 -0.924", "O 2.792 -0.851 0.767", "O 0.278 2.124 0.600", "H -5.186 -0.186 1.481", "H -2.110 -1.246 2.559", "H 3.074 -2.906 -1.598", "H -0.399 -0.215 2.186", "H 2.517 -1.537 -2.095", "H -2.735 2.205 -0.152", "H 0.794 0.373 3.098", "H 3.386 1.542 -0.842", "H 0.310 2.770 1.321", "H -3.724 -1.473 -0.965", "H -0.692 1.901 0.429", "H 2.346 0.778 -1.732", "H 3.644 -0.660 1.188", "H -1.736 -1.652 -1.334", "H 2.991 -1.317 -0.107", "H -1.419 1.090 -1.440"]}, "run_times": ["search by a learned potential (OrbMol-v2) plus a model of solvation (33 atoms): 711 s on 32 vCPUs (AMD EPYC).", "convergence of saddles, with the descents to their ends, by B3LYP-D4 in C-PCM water, in PySCF, 11 runs (33 atoms): 542 to 1,956 s each on 16 vCPUs (AMD EPYC, Intel Xeon).", "relaxation of the lowest candidates by B3LYP-D4 in C-PCM water, in PySCF, 6 runs (33 atoms): 169 to 1,162 s each on 16 vCPUs (AMD EPYC, Intel Xeon).", "search by a learned potential (OrbMol-v2) plus a model of solvation, 8 runs (14 to 33 atoms): 55 to 3,527 s each on 16 vCPUs (AMD EPYC, Intel Xeon).", "vibrations by B3LYP-D4 in C-PCM water, in PySCF, 6 runs (33 atoms): 1,305 to 2,353 s each on 32 vCPUs (AMD EPYC, Intel Xeon).", "def2-TZVPD single points in PySCF, in four functionals in SMD water, and in ωB97M-V also in C-PCM and a vacuum, 12 runs (33 atoms): 1,208 to 1,742 s each on 8 vCPUs (AMD EPYC, Intel Xeon).", "relaxation of the lowest candidates by B3LYP-D4 in C-PCM water, in PySCF, 3 runs (14 to 16 atoms): 153 to 244 s each on 8 vCPUs (AMD EPYC).", "vibrations by B3LYP-D4 in C-PCM water, in PySCF, 5 runs (14 to 17 atoms): 199 to 243 s each on 16 vCPUs (AMD EPYC).", "def2-TZVPD single points in PySCF, in four functionals in SMD water, and in ωB97M-V also in C-PCM and a vacuum, 7 runs (8 to 17 atoms): 113 to 351 s each on 4 vCPUs (AMD EPYC, Intel Xeon).", "relaxation of the lowest candidates by B3LYP-D4 in C-PCM water, in PySCF, 4 runs (8 to 17 atoms): 66 to 276 s each on 4 vCPUs (AMD EPYC, Intel Xeon).", "search by a learned potential (OrbMol-v2) plus a model of solvation, 2 runs (8 to 10 atoms): 161 to 229 s each on 4 vCPUs (AMD EPYC).", "vibrations by B3LYP-D4 in C-PCM water, in PySCF, 2 runs (8 to 10 atoms): 79 to 184 s each on 4 vCPUs (AMD EPYC)."]}